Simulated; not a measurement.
{"formula": "AlSbSe3", "space_group": "Cmc2_1", "property": "Mössbauer parameters", "of": {"nucleus": "121Sb"}, "method": {"name": "r²SCAN+rVV10", "program": "dft", "known_error": "In our tests its isomer shifts missed 16 measured ones by 0.5 mm/s on average, and its quadrupole couplings missed 83 measured ones of various elements, three of them Sb's, by 10% in the median."}, "notes": ["The parameters are for atoms at rest. Velocities are for the γ ray of 37.13 keV. The coupling is eQVzz, for the ground level's tabulated quadrupole moment Q of −543 mb (Stone, IAEA, INDC(NDS)-0833, 2021).", "The isomer shift is against InSb, from the density at the nucleus by a straight line that is fitted to the measured shifts of 16 sites. In our tests that line put InSb itself at +0.47 mm/s, and not at zero. How well it ranks similar crystals hasn't been tested.", "Spin–orbit coupling is left out, which can move the gradients at and beside Sb. In our tests it moved some heavy elements' by next to nothing, and Bi's in Bi₂Se₃ by over half.", "The remaining notes are on the crystal's structure and ground state.", "The gap in r²SCAN+rVV10 is typically 20 to 30% too narrow, by our tests.", "With spin–orbit coupling a gap in r²SCAN+rVV10 is usually too narrow, so it needn't be nearer the real one than the gap without."], "structure": {"cell": {"a": 3.969, "b": 21.925, "c": 6.336}, "sites": [["Al", "4a", 0, 0.1111, 0], ["Sb", "4a", 0, 0.3423, 0.0627], ["Se", "4a", 0, 0.0859, 0.3596], ["Se", "4a", 0, 0.2091, 0.8424], ["Se", "4a", 0, 0.4365, 0.3355]], "relaxed_in": "r²SCAN+rVV10", "starting_structure": "a calculated one from the Alexandria database"}, "values": {"sites": {"Sb": {"isomer_shift_mm_per_s": -7.24, "quadrupole_coupling_mm_per_s": 1.38, "Vzz_1e21_V_per_m2": -3.16, "asymmetry": 0.79, "Vzz_axis": "towards a neighbouring Se"}}}, "ground_state": {"method": "r²SCAN+rVV10", "program": "dft", "energy_above_hull_meV_per_atom": 32, "magnetic_order": "none"}, "notes_on_the_results": {"notes": ["By Löwdin's projections, Sb's valence shell holds 1.92 s and 2.40 p electrons, of which the p orbital along the axis of Vzz holds 0.80 electrons, and the two across it 0.80 each on average. These counts move charge from anions to cations, so they compare only between sites with like neighbours, and to about 0.03 electron. In our tests an imbalance of under 0.2 electron followed the gradient poorly. In a few test crystals an s electron was worth about −19 mm/s of shift, and a p electron +1."]}, "run_times": {"this_property": ["r²SCAN+rVV10 single point with electric field gradients (10 atoms, 144 k-points): 29 s on 4 vCPUs (AMD EPYC).", "r²SCAN+rVV10 single point (10 atoms, 144 k-points): 40 s on 4 vCPUs (AMD EPYC).", "Together these used 4.6 vCPU-minutes."]}}